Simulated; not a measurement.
{"material": "amorphous SiO₂/largely crystalline HfO₂ with an oxide layer of 75% Ga and 25% Sc", "family": "dipole layers between amorphous silica and largely crystalline hafnia", "design": {"dopant": "Sc", "codopant": "Ga", "share": 75}, "added_cations_1e14_per_cm2": {"Ga": 5.44, "Sc": 1.81}, "method": "Learned potentials made this structure. NEP89 quenched the two films, and PET-MAD relaxed them, and then, with every mass set to 25 u, melted the middle of the stack at 5000 K, held it at 3200 K for 4.5 ps, cooled it to 1400 K in 9 ps and then to 100 K, and relaxed it. r²SCAN at 500 eV (PAW, Γ point, dipole correction) then relaxed it for up to 12 steps, towards 0.12 eV/Å. Atoms tagged 0 stayed where the potentials put them, and those tagged 2 moved as one body. The undoped stacks' and crystalline oxides' values were calculated beforehand in the DFT code, with the same PAW files. A threshold shift is the vacuum step of a blank, which is the same stack with a layer of HfO₂, less this stack's.", "check_against_measurements": "This method missed its check: for six elements, differences between mean shifts were 0.32 V off, where 0.25 was allowed and predicting no change gives 0.44. That supports a large change's direction, and not its size. The other quantities are unchecked. No measured shift was compared for Ga. Measured with Sc alone, in other stacks: −0.05 V for a whole film of its oxide, with fixed charge taken out (Adachi et al., ECS Transactions 11(4), 157, 2007).", "limits": "There is no silicon channel, gate metal or fixed charge, and the layer was put at the interface by hand. The potentials have no explicit long-range electrostatics. PET-MAD's energies favour large dipoles more than r²SCAN's do, so it probably exaggerates differences between layers. The slab's free faces can set its gap. The melt's height is fixed by an assumed volume for each oxide, which the added thickness mostly repeats.", "note": "This is one small glass. Its step scatters from glass to glass by 0.6 to 1.2 V, depending on the layer, so only the mean of many is a prediction. A state's shares are as the DFT code divides it among the atoms, and another division would give other shares.", "zero_of_the_shifts": "The blank only adds HfO₂ to HfO₂, which should shift nothing, yet its vacuum step lies 0.26 ± 0.05 V from that of the stack with no layer, for an unknown cause. So the zero of these shifts is unsure by about that much, and those from the blank were mostly more negative than the measured ones.", "threshold_shift_of_all_cells_V": {"mean": 0.043, "standard_error": 0.068, "cells": 127, "mean_from_the_stack_with_no_layer": 0.308}, "r2SCAN": {"vacuum_step_hafnia_less_silica_eV": -1.667, "slab_gap_eV": 4.127, "highest_filled_state_shares": {"Si": 0.0, "O": 0.94, "Hf": 0.05, "Sc": 0.0, "Ga": 0.0}, "lowest_empty_state_shares": {"Si": 0.02, "O": 0.5, "Hf": 0.06, "Sc": 0.2, "Ga": 0.21}, "threshold_shift_V": -0.265, "largest_force_left_eV_per_angstrom": 0.155, "dopants": {"Ga": {"effective_coordination_number": 3.92, "oxygen_bond_angstrom": 1.86, "share_of_its_oxygens_on_Si": 0.4, "share_of_its_oxygens_on_Hf": 0.5}, "Sc": {"effective_coordination_number": 5.2, "oxygen_bond_angstrom": 2.105, "share_of_its_oxygens_on_Si": 0.45, "share_of_its_oxygens_on_Hf": 0.55}}, "Si_O_Si_bridges": 43, "oxygens_on_one_Si": 10, "O_O_bonds": 0}, "structure_from_the_learned_potentials": {"cell_angstrom": [10.5, 10.5, 29.0], "elements": "Si O O O O Si Si O O O Si O Si O O Si Si O Si Si O O O O O O O Si O O Si O O O O O O O Si O Si Si O O Si O Si O O O O Si O O O O Si O O O Si O O Si O O Si O O Si Si Si O Hf Hf O O O O O O O O Hf O Hf O O O O O Hf O Hf O Hf O O O O O Hf Hf O O Hf Hf O O O O O Hf Hf O O O O Hf Hf O O O O Hf Hf O O O O Hf Hf O O Hf Hf O Hf Hf O O O Hf O O Sc Ga O Sc O Ga O O O O O Ga Ga O O O O Ga Ga", "tags": "00000101101101110010101010110010110000110110010101101101111000011010010022122212111111222121212112212111221211122211112212211211122222211221221111111111111111111111", "positions_angstrom": [[2.89, 8.423, 6.003], [7.888, 6.806, 6.351], [8.286, 2.009, 7.329], [9.665, 8.575, 5.855], [4.387, 8.602, 5.427], [6.716, 9.382, 12.949], [6.776, 9.222, 8.884], [4.092, 3.056, 10.172], [10.454, 3.838, 17.807], [8.072, 8.752, 8.02], [0.506, 8.544, 10.987], [10.14, 4.753, 10.921], [1.938, 3.24, 7.07], [7.316, 10.442, 9.786], [5.156, 0.876, 15.386], [9.287, 5.938, 10.129], [1.843, 8.073, 8.544], [3.144, 2.26, 6.59], [2.358, 3.756, 14.361], [1.388, 6.0, 6.545], [6.432, 2.09, 10.73], [4.971, 0.527, 5.838], [0.646, 8.478, 12.602], [1.742, 9.541, 5.646], [0.709, 5.98, 12.904], [8.966, 5.626, 8.539], [7.825, 5.965, 10.787], [4.926, 2.461, 14.938], [0.643, 9.047, 8.003], [0.4, 2.81, 6.766], [0.043, 1.158, 10.4], [2.182, 4.626, 6.307], [2.968, 7.285, 13.053], [1.231, 3.538, 13.197], [7.006, 9.18, 5.592], [5.868, 2.868, 6.282], [1.496, 6.551, 8.076], [10.315, 5.756, 6.247], [1.408, 7.33, 13.463], [6.3, 7.989, 9.905], [8.16, 8.385, 6.426], [7.6, 0.993, 11.0], [7.457, 0.228, 12.432], [10.125, 0.452, 6.375], [8.85, 5.644, 6.916], [1.436, 2.001, 10.718], [0.329, 9.528, 6.465], [1.903, 8.255, 10.143], [4.987, 1.571, 8.341], [9.104, 1.648, 11.024], [5.525, 6.091, 11.914], [9.874, 1.693, 7.347], [0.129, 10.091, 10.752], [4.581, 7.808, 15.209], [2.157, 7.042, 5.567], [3.547, 4.873, 14.06], [6.669, 7.013, 11.202], [2.198, 4.51, 11.072], [9.99, 7.404, 10.391], [5.635, 9.435, 7.757], [4.702, 1.822, 6.749], [6.578, 3.609, 8.643], [3.113, 8.473, 7.62], [0.883, 4.673, 12.01], [6.786, 1.414, 17.879], [1.97, 3.516, 8.655], [2.459, 3.204, 10.154], [10.328, 1.296, 8.832], [8.047, 4.34, 6.452], [5.524, 2.616, 9.493], [7.188, 3.207, 7.174], [5.518, 9.542, 6.144], [3.437, 2.254, 21.745], [10.436, 0.783, 23.138], [1.674, 7.748, 18.193], [6.932, 2.253, 21.749], [5.182, 4.741, 23.515], [5.188, 7.182, 23.566], [8.667, 1.616, 16.194], [5.188, 9.99, 23.511], [3.107, 6.452, 17.538], [5.138, 9.023, 19.914], [8.718, 3.727, 19.881], [3.492, 10.226, 19.414], [1.334, 1.094, 16.167], [10.394, 5.116, 19.435], [10.434, 4.781, 21.558], [10.431, 7.505, 21.752], [10.442, 10.032, 21.554], [8.621, 6.324, 19.245], [1.689, 9.987, 23.509], [3.109, 0.219, 15.965], [3.434, 4.782, 21.559], [3.521, 5.315, 19.374], [10.435, 2.256, 21.752], [6.94, 5.209, 19.516], [1.85, 8.839, 19.92], [3.435, 7.502, 21.755], [8.683, 4.741, 23.513], [8.667, 8.943, 19.818], [6.939, 7.5, 21.746], [1.682, 2.422, 18.286], [8.733, 8.075, 17.88], [1.435, 3.604, 19.913], [1.689, 1.929, 23.561], [3.438, 0.783, 23.136], [5.075, 2.584, 18.181], [8.681, 7.185, 23.573], [2.728, 9.821, 14.342], [3.475, 1.342, 17.785], [0.036, 6.507, 17.556], [3.441, 10.027, 21.554], [6.935, 6.035, 23.142], [8.683, 3.371, 22.04], [3.314, 3.778, 18.154], [7.239, 4.148, 17.751], [1.649, 6.222, 19.632], [1.398, 7.261, 15.098], [6.934, 0.785, 23.14], [8.684, 8.621, 22.037], [5.087, 1.026, 19.646], [1.682, 4.737, 23.514], [8.689, 9.994, 23.506], [5.288, 6.218, 19.301], [8.584, 2.438, 18.177], [1.684, 8.618, 22.037], [10.348, 1.35, 18.108], [1.738, 0.906, 19.642], [5.28, 3.308, 16.259], [5.183, 1.934, 23.568], [5.184, 3.373, 22.04], [5.188, 8.619, 22.039], [1.679, 7.18, 23.567], [6.935, 10.031, 21.557], [10.43, 6.033, 23.143], [6.754, 10.333, 19.476], [9.079, 4.719, 15.387], [1.686, 3.371, 22.038], [3.432, 6.033, 23.145], [9.042, 9.512, 16.201], [8.683, 1.934, 23.567], [6.936, 4.778, 21.558], [10.352, 10.403, 19.564], [5.328, 3.717, 19.847], [5.161, 9.475, 12.582], [3.143, 6.366, 15.534], [10.148, 0.459, 16.325], [0.072, 9.072, 18.07], [7.252, 0.122, 16.155], [8.541, 0.981, 19.662], [0.056, 5.065, 16.294], [6.923, 9.168, 14.579], [7.49, 6.898, 16.66], [7.338, 8.027, 12.308], [1.707, 4.482, 15.68], [2.955, 9.329, 17.531], [6.381, 7.506, 15.302], [3.93, 8.707, 13.609], [7.036, 9.308, 17.744], [5.6, 3.114, 13.624], [6.326, 5.693, 14.726], [3.232, 2.401, 14.751], [7.467, 5.044, 16.081], [5.333, 4.923, 13.31]]}, "structure_after_r2SCAN": {"cell_angstrom": [10.5, 10.5, 29.0], "elements": "Si O O O O Si Si O O O Si O Si O O Si Si O Si Si O O O O O O O Si O O Si O O O O O O O Si O Si Si O O Si O Si O O O O Si O O O O Si O O O Si O O Si O O Si O O Si Si Si O Hf Hf O O O O O O O O Hf O Hf O O O O O Hf O Hf O Hf O O O O O Hf Hf O O Hf Hf O O O O O Hf Hf O O O O Hf Hf O O O O Hf Hf O O O O Hf Hf O O Hf Hf O Hf Hf O O O Hf O O Sc Ga O Sc O Ga O O O O O Ga Ga O O O O Ga Ga", "tags": "00000101101101110010101010110010110000110110010101101101111000011010010022122212111111222121212112212111221211122211112212211211122222211221221111111111111111111111", "positions_angstrom": [[2.89, 8.423, 6.003], [7.888, 6.806, 6.351], [8.286, 2.009, 7.329], [9.665, 8.575, 5.855], [4.387, 8.602, 5.427], [6.605, 9.596, 12.869], [6.776, 9.222, 8.884], [4.082, 3.071, 10.157], [10.067, 4.871, 17.592], [8.072, 8.752, 8.02], [0.413, 8.6, 10.929], [10.04, 4.814, 10.861], [1.938, 3.24, 7.07], [7.336, 10.476, 9.745], [5.012, 1.432, 15.121], [9.18, 6.013, 10.114], [1.843, 8.073, 8.544], [3.144, 2.26, 6.59], [2.039, 4.12, 14.399], [1.388, 6.0, 6.545], [6.412, 2.123, 10.707], [4.971, 0.527, 5.838], [0.527, 8.655, 12.559], [1.742, 9.541, 5.646], [0.859, 6.238, 12.487], [8.966, 5.626, 8.539], [7.733, 6.081, 10.821], [4.742, 2.99, 14.702], [0.643, 9.047, 8.003], [0.4, 2.81, 6.766], [0.028, 1.204, 10.391], [2.182, 4.626, 6.307], [2.884, 7.714, 13.362], [0.942, 3.836, 13.222], [7.006, 9.18, 5.592], [5.868, 2.868, 6.282], [1.496, 6.551, 8.076], [10.315, 5.756, 6.247], [1.284, 7.492, 13.362], [6.25, 8.066, 9.898], [8.16, 8.385, 6.426], [7.612, 1.067, 10.923], [7.456, 0.369, 12.371], [10.125, 0.452, 6.375], [8.85, 5.644, 6.916], [1.439, 1.993, 10.731], [0.329, 9.528, 6.465], [1.838, 8.258, 10.152], [4.987, 1.571, 8.341], [9.1, 1.743, 10.984], [5.326, 6.391, 11.833], [9.874, 1.693, 7.347], [0.05, 10.134, 10.686], [4.238, 8.664, 15.334], [2.157, 7.042, 5.567], [3.166, 5.299, 14.094], [6.599, 7.17, 11.22], [2.16, 4.481, 11.051], [9.875, 7.484, 10.353], [5.635, 9.435, 7.757], [4.702, 1.822, 6.749], [6.578, 3.609, 8.643], [3.113, 8.473, 7.62], [0.81, 4.779, 11.878], [6.524, 2.273, 17.636], [1.97, 3.516, 8.655], [2.455, 3.183, 10.144], [10.328, 1.296, 8.832], [8.047, 4.34, 6.452], [5.507, 2.636, 9.476], [7.188, 3.207, 7.174], [5.518, 9.542, 6.144], [3.136, 3.37, 21.466], [10.136, 1.9, 22.859], [1.364, 8.72, 18.017], [6.632, 3.37, 21.47], [4.881, 5.857, 23.236], [4.887, 8.298, 23.286], [8.325, 2.487, 15.902], [4.888, 11.107, 23.232], [2.707, 7.327, 17.32], [4.837, 10.078, 19.642], [8.412, 4.748, 19.613], [3.177, 11.296, 19.131], [0.994, 1.621, 15.604], [10.063, 6.171, 19.179], [10.133, 5.898, 21.279], [10.13, 8.621, 21.473], [10.141, 11.149, 21.274], [8.32, 7.338, 19.09], [1.389, 11.104, 23.23], [2.789, 0.934, 15.692], [3.133, 5.898, 21.28], [3.204, 6.277, 19.13], [10.134, 3.372, 21.472], [6.617, 6.21, 19.215], [1.491, 9.975, 19.671], [3.134, 8.619, 21.476], [8.382, 5.857, 23.234], [8.348, 9.982, 19.55], [6.638, 8.617, 21.467], [1.42, 3.565, 17.91], [8.456, 9.018, 17.69], [1.252, 4.73, 19.566], [1.388, 3.046, 23.282], [3.137, 1.9, 22.857], [4.827, 3.516, 17.934], [8.38, 8.302, 23.294], [2.519, 10.462, 14.064], [3.167, 2.288, 17.424], [-0.271, 7.486, 17.349], [3.14, 11.144, 21.275], [6.634, 7.151, 22.863], [8.382, 4.487, 21.761], [3.148, 4.776, 17.822], [6.852, 4.977, 17.524], [1.347, 7.302, 19.47], [1.03, 7.195, 14.954], [6.633, 1.902, 22.861], [8.384, 9.737, 21.758], [4.789, 2.054, 19.378], [1.382, 5.854, 23.234], [8.388, 11.11, 23.226], [4.953, 7.216, 18.998], [8.33, 3.375, 17.891], [1.384, 9.735, 21.758], [10.155, 2.342, 17.689], [1.47, 2.036, 19.328], [5.058, 3.932, 15.951], [4.882, 3.05, 23.289], [4.883, 4.49, 21.761], [4.887, 9.735, 21.76], [1.378, 8.296, 23.288], [6.635, 11.147, 21.278], [10.129, 7.15, 22.864], [6.483, 11.294, 19.184], [8.806, 5.65, 15.144], [1.385, 4.488, 21.759], [3.131, 7.149, 22.866], [8.732, 10.355, 15.979], [8.382, 3.05, 23.288], [6.635, 5.895, 21.279], [10.18, 11.455, 19.252], [5.028, 4.743, 19.599], [5.066, 9.682, 12.404], [3.147, 6.946, 15.44], [9.796, 1.343, 15.988], [-0.217, 10.034, 17.836], [6.956, 0.924, 15.907], [8.347, 1.99, 19.351], [-0.148, 6.005, 15.992], [6.694, 9.653, 14.501], [7.193, 7.618, 16.654], [7.236, 8.195, 12.336], [1.302, 4.556, 15.79], [2.679, 10.214, 17.36], [5.988, 8.264, 15.458], [3.755, 9.324, 13.548], [6.697, 10.143, 17.495], [5.352, 3.657, 13.376], [5.725, 6.413, 14.81], [3.059, 2.838, 14.573], [7.198, 5.841, 15.88], [4.979, 5.439, 13.304]]}, "run_times": ["melt and quench of 2 cells with the learned potential PET-MAD, 64 runs (164 atoms): 2,055 to 5,384 s each on 4 vCPUs (AMD EPYC, Intel Xeon).", "r²SCAN relaxation, 128 runs (164 atoms): 103 to 858 s each on 16 vCPUs (AMD EPYC, Intel Xeon).", "HSE06 single point, 4 runs (164 atoms): 388 to 704 s each on 16 vCPUs (AMD EPYC, Intel Xeon)."]}